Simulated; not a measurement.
{"formula": "LiPuBe2H8", "space_group": "P-3", "property": "magnetic ground state among collinear orders", "method": {"name": "r²SCAN", "program": "dft", "known_error": "On compounds of Ce, Yb and the actinides in our tests, it told rightly whether a magnet has a net moment or is an antiferromagnet in 29 of 41, and gave moments to 30 of 43 that have no magnetic order."}, "notes": ["The moments are spins alone, and a site's is that within a sphere whose radius is about 0.4 of its atom's shortest bond.", "The values with spin–orbit coupling rest on a further run, with no atom moved and the spins started along c. All the others leave it out. A small change in an actinide's spin doesn't show that the coupling matters little.", "The polarisation is averaged over about 0.1 eV.", "A partly filled 5f shell has several states in r²SCAN, and a calculation can end in one that is up to 0.1 eV per atom above the lowest, with another gap and another ranking of the magnetic orders. In our tests, r²SCAN's volumes for metals with moments on plutonium ran from 6% too small to 10% too large.", "The moments on plutonium are the spins alone, without the orbital moment, which opposes the spin and is usually as large or larger. The real moments on plutonium, and their order, may be quite different, and in many such metals they vanish. With five 5f electrons plutonium's real moment is about 1 μB at most, and with six it is zero, so a larger spin here doesn't mean a larger real moment.", "r²SCAN can give a metal moments that are too large, or that the real one lacks, and can choose the wrong order."], "caution": "Some of these results are doubtful; see the notes after them.", "structure": {"cell": {"a": 4.408, "c": 6.493}, "sites": [["Li", "1a", 0, 0, 0], ["Pu", "1b", 0, 0, 0.5], ["Be", "2d", "1/3", "2/3", 0.2632], ["H", "2d", "1/3", "2/3", 0.4917], ["H", "6g", 0.0712, 0.323, 0.2133]], "relaxed_in": "r²SCAN", "starting_structure": "a calculated one from the Alexandria database"}, "values": {"magnetic_order": "ferromagnetic", "kind_of_order_is_decided_in_this_method": false, "net_moment_μB_per_formula_unit": 5.0, "magnetisation_T": 0.53, "site_moments_μB": {"Pu": 4.31}, "spin_polarisation_at_fermi_level_percent": 100, "whole_band_gap_of_the_insulating_spin_eV": 4.47, "with_spin_orbit": {"sizes_of_spin_moments_μB": {"Pu": 4.17}, "net_spin_moment_μB_per_formula_unit": 4.88}, "without_it_on_the_same_k_points": {"sizes_of_spin_moments_μB": {"Pu": 4.31}, "net_spin_moment_μB_per_formula_unit": 5.0}, "list_of_orders": [{"order": "spins opposed in none of the Pu–Pu pairs at 4.41 Å and all at 6.49 Å", "energy_meV_per_magnetic_atom": -0.1}, {"order": "parallel spins", "energy_meV_per_magnetic_atom": 0}, {"order": "spins opposed in 1/3 of the Pu–Pu pairs at 4.41 Å and all at 6.49 Å", "energy_meV_per_magnetic_atom": 14.6}, {"order": "spins opposed in 2/3 of the Pu–Pu pairs at 4.41 Å and all at 6.49 Å", "energy_meV_per_magnetic_atom": 26}]}, "ground_state": {"method": "r²SCAN", "program": "dft", "energy_above_hull_meV_per_atom": 10}, "notes_on_the_results": {"notes": ["By their coarse meshes of k-points, the list's energies can be several meV off.", "The magnetic order is undecided, since the lowest states are too close to rank with confidence. One of them has opposed spins and no net moment, and the values are for another.", "This is the lowest state found from five collinear starts. The list's distances and energies, per Pu, are from rougher runs with fewer k-points, on the structure relaxed from parallel spins. With the full k-points, and relaxed only where that promised a gain, the best other state lies 0.2 meV per Pu higher. The list leaves out further states, from +27 up.", "It is a half-metal, with its gap in the minority spin. DFT can miss strong correlation in the 5f bands of plutonium, so the real states at the Fermi level may be quite different.", "The ground state's bands, in r²SCAN, touch or overlap only slightly, and that functional can close a real gap.", "Spin–orbit coupling takes the ground state's density of states at the Fermi level from 0.05 to 0.09 per eV per atom."]}}